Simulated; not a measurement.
{"formula": "NaFeSe2", "space_group": "C2/c", "property": "relaxed structure and formation energy", "method": {"name": "r²SCAN", "program": "dft", "known_error": "On compounds other than oxides and halides in our tests, it missed measured formation enthalpies by 0.06 eV per atom and volumes by 1.6% on average. Its competing phases and elements may have used any of our builds. Put on one zero, their energies agreed within 0.13 meV per atom in nine of ten, but about one magnetic run in fifty ended in another state."}, "notes": ["A learned potential took the relaxation's first steps, and DFT finished it. No distortion of lower symmetry was looked for, except any that an order of spins or orbitals brings, so the crystal may be unstable against one.", "The hull is built from a list of measured and predicted phases of these elements, in the same method. Most of those were relaxed by a learned potential and then loosely by DFT, which in a few left the potential's cell as it was.", "In our tests the cohesive energies of 22 transition metals missed by 0.4 eV per atom on average, and a compound carries its elements' errors in proportion.", "The formation energy is relative to bcc Na, ferromagnetic bcc Fe and trigonal Se.", "Our list of phases has no other structure of this formula, so none was compared.", "r²SCAN can choose the wrong magnetic order, or give one to a crystal that really has none."], "caution": "Some of these results are doubtful; see the notes after them.", "structure": {"cell": {"a": 7.98, "b": 10.158, "c": 5.809, "beta": 123.11}, "sites": [["Na", "4e", 0, 0.128, 0.25], ["Fe", "4e", 0, 0.506, 0.25], ["Se", "8f", 0.2026, 0.373, 0.1603]], "relaxed_in": "r²SCAN", "before_relaxation": {"source": "a calculated one from the Alexandria database", "space_group": "C2/c", "cell": {"a": 7.627, "b": 10.198, "c": 5.575, "beta": 118.63}, "sites": [["Na", "4e", 0, 0.1346, 0.25], ["Fe", "4e", 0, 0.5045, 0.25], ["Se", "8f", 0.2133, 0.3794, 0.146]]}}, "values": {"formation_energy_eV_per_atom": -0.79, "energy_above_hull_meV_per_atom": 0, "cohesive_energy_eV_per_atom": 3.49, "band_gap_eV": 1.14, "gap_is_direct": false, "least_direct_gap_eV": 1.36, "density_g_per_cm3": 3.99, "volume_Å3_per_atom": 24.65, "magnetic_order": "antiferromagnetic", "kind_of_order_is_decided_in_this_method": true, "net_moment_μB_per_formula_unit": 0.0, "dimensions_of_bonding": 3, "is_polar": false, "nearest_neighbours_Å": {"Fe–Se": 2.37, "Na–Se": 2.91}, "neighbours": {"Na": "6 Se (2 at 2.91, 2 at 3.16 and 2 at 3.36 Å) [NaSe₆ octahedron, uneven bonds, angles 76 to 105°]", "Fe": "4 Se at 2.37 Å and 2 Fe at 2.91 Å [FeSe₄ tetrahedron, angles 104 to 117°]", "Se": "2 Fe at 2.37 Å (76° apart) and 3 Na (1 at 2.91, 1 at 3.16 and 1 at 3.36 Å)"}, "shortest_distances_of_other_pairs_Å": {"Na–Fe": 3.68, "Na–Na": 3.9}, "lowest_mixture_of_other_formulas": [{"formula": "Na3Fe2Se4", "space_group": "Pnma", "share_of_atoms": 0.75, "formation_energy_eV_per_atom": -0.929, "structure_is_from": "the Materials Project"}, {"formula": "Fe4Se5", "space_group": "P4/n", "share_of_atoms": 0.188, "formation_energy_eV_per_atom": -0.429, "structure_is_from": "our own calculations"}, {"formula": "Se", "share_of_atoms": 0.062}], "energy_above_that_mixture_meV_per_atom": -13}, "notes_on_the_results": {"notes": ["Through its 6 Se, Na shares edges with 4 Na and 3 Fe, and corners with 4 Na (Na–Se–Na 165°) and 6 Fe. Through its 4 Se, Fe shares edges with 3 Na and 2 Fe, and corners with 6 Na.", "The band gap is indirect, from a point near k = (0.6, 0, −0.47) to the zone-boundary point k = (0, 1, 0). The least direct gap lies at a point near k = (0.71, 0, −0.52). Here k is in the reciprocal axes of the conventional cell.", "Without a U, the gap in r²SCAN of a compound with moments on an open d shell can be several times too narrow."]}, "run_times": {"relaxation_and_ground_state": ["The learned potential PET-OMat, first guess at the structure, which DFT may not use (8 atoms): 7 s on 4 vCPUs (Intel Xeon).", "r²SCAN single point, 10 runs (8 atoms): from 13 s (175 k-points, light settings) to 32 s (175 k-points, spin-polarised, light settings) on 4 vCPUs (Intel Xeon), summing to 3.7 min.", "r²SCAN single point, 18 runs (spin-polarised): from 9 s (8 atoms, 192 k-points, light settings) to 26 s (16 atoms, 96 k-points, light settings) on 16 vCPUs (Intel Xeon), summing to 4.8 min.", "r²SCAN relaxation, 6 runs (spin-polarised): from 12 s (16 atoms, 60 k-points, 2 steps) to 66 s (16 atoms, 60 k-points, 13 steps) on 16 vCPUs, summing to 3.0 min.", "r²SCAN single point (8 atoms, 48 k-points, spin-polarised): 28 s on 4 vCPUs (Intel Xeon).", "r²SCAN relaxation (8 atoms, 200 k-points, spin-polarised, 8 steps): 97 s on 16 vCPUs (Intel Xeon).", "r²SCAN single point with band energies, 3 runs (8 atoms, 200 k-points, spin-polarised): from 18 s (bands at 31 k-points) to 30 s (bands at 98 k-points) on 16 vCPUs (Intel Xeon), summing to 67 s.", "Together these used 3.1 vCPU-hours."]}}